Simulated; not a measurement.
{"formula": "SrAlO(BO3)", "space_group": "Pccn", "property": "effective masses", "method": {"name": "r²SCAN without spin–orbit coupling or phonons, as the bare bands' conductivity masses, averaged over each edge's carriers at 300 K", "program": "The DFT code and BoltzTraP2 26.3.1", "known_error": "We have no test on bands as narrow as its holes', whose masses depend strongly on the functional, and whose real carriers often hop as small polarons, while in our tests the electrons' masses of 12 semiconductors were 8% off HSE06's."}, "notes": ["A carrier's mass is the harmonic mean over directions.", "The distance to the next band is the least at one k-point, among the states within 0.1 eV of the edge.", "Coordinates of k are in the reciprocal axes of the conventional cell.", "The remaining notes are on the crystal's structure and ground state.", "The gap in r²SCAN is typically 20 to 30% too narrow, by our tests."], "caution": "The crystal's structure or ground state is in some doubt; see the notes after the results.", "values": {"electron_mass_mₑ": 0.51, "electron_masses_by_direction_mₑ": {"along c": 0.42, "along a": 0.56, "along b": 0.6}, "electron_density_of_states_mass_mₑ": 0.51, "effective_density_of_conduction_states_at_300_K_per_cm3": 9.3e+18, "conduction_bottom_at": "Γ", "distance_to_the_next_conduction_band_eV": 0.46, "hole_mass_mₑ": 8.2, "hole_masses_by_direction_mₑ": {"along b": 4.6, "along a": 8.5, "along c": 32}, "hole_density_of_states_mass_mₑ": 13, "effective_density_of_valence_states_at_300_K_per_cm3": 1.1e+21, "valence_top_at": "zone-boundary point k = (0.5, 0.5, 0)", "distance_to_the_next_valence_band_eV": 0.0}, "structure": {"cell": {"a": 8.894, "b": 14.256, "c": 5.799}, "sites": [["Sr", "8e", 0.081, 0.1508, 0.2102], ["Al", "8e", 0.2091, 0.5712, 0.6282], ["B", "8e", 0.0977, 0.0873, 0.7136], ["O", "8e", 0.0262, 0.5384, 0.7188], ["O", "8e", 0.1164, 0.1801, 0.7629], ["O", "8e", 0.1965, 0.6244, 0.3571], ["O", "8e", 0.2093, 0.0429, 0.5856]], "relaxed_in": "r²SCAN", "starting_structure": "a calculated one from the Materials Project"}, "ground_state": {"method": "r²SCAN", "program": "dft", "energy_above_hull_meV_per_atom": 70, "magnetic_order": "none"}, "notes_on_the_results": {"notes": ["Two bands meet at the valence top.", "The remaining notes are on the crystal's structure and ground state.", "The crystal's relaxation moved far from the starting structure.", "Another structure of this formula, one from OQMD in space group Pccn too but with its atoms arranged differently, lies 69 meV per atom below the crystal."]}, "run_times": {"this_property": ["r²SCAN single point with band energies, 6 runs (56 atoms, 12 k-points): from 20 s (bands at 24 k-points) to 1.9 min (bands at 170 k-points) on 16 vCPUs (AMD EPYC), summing to 7.2 min.", "r²SCAN single point with band energies (56 atoms, 12 k-points, bands at 1 k-point): 29 s on 4 vCPUs (AMD EPYC).", "BoltzTraP2, band interpolation and Boltzmann transport (56 atoms, 12 bands, 473 irreducible k-points): 12 s on 4 vCPUs (Intel Xeon).", "Together these used 2.0 vCPU-hours."]}}